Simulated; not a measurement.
{"formula": "Li2Ba2UO6", "space_group": "R-3m", "property": "refractive index and optical absorption", "method": {"name": "r²SCAN by independent particles, moved to HSE06's gap, without excitons, local fields, phonons or spin–orbit coupling", "program": "dft", "known_error": "In our tests on 54 crystals with direct gaps over 1.2 eV, it missed the refractive index measured below the gap by 3% on average, while Abbe numbers were about a quarter too high, and absorption near the edge was often only half the measured."}, "notes": ["The onsets share the error of HSE06's gap. In our three tests on gaps that end in an empty f level, HSE06 without spin–orbit coupling lay 0 to 1.1 eV above the measured optical gap.", "Coordinates of k are in the reciprocal axes of the conventional cell.", "The remaining notes are on the crystal's structure and ground state.", "Where empty 5f levels set the gap, that in r²SCAN can be far narrower than a hybrid functional's, and we haven't tested it against measurement.", "With spin–orbit coupling a gap in r²SCAN is usually too narrow, so it needn't be nearer the real one than the gap without."], "caution": "Some of these results are doubtful; see the notes after them.", "values": {"refractive_index_at_long_wavelengths": 1.91, "electronic_permittivity": 3.65, "refractive_index_at_589_nm": 1.95, "refractive_index_at_589_nm_by_polarisation": {"across c": 1.92, "along c": 2.0}, "birefringence_at_long_wavelengths": 0.073, "birefringence_at_589_nm": 0.078, "abbe_number": 37, "onset_of_direct_absorption_at_1_per_μm_eV": 4.81, "onset_above_band_gap_eV": 0.62, "onset_of_direct_absorption_at_10_per_μm_eV": 5.14, "direct_absorption_at_589_nm_per_μm": 0, "efficiency_of_an_ideal_solar_cell_0.5_μm_thick_by_direct_absorption_percent": 0.0}, "structure": {"cell": {"a": 5.937, "c": 16.151}, "sites": [["Li", "6c", 0, 0, 0.425], ["Ba", "6c", 0, 0, 0.225], ["U", "3a", 0, 0, 0], ["O", "18h", 0.1584, 0.8416, 0.0801]], "relaxed_in": "r²SCAN", "starting_structure": "a calculated one from the Alexandria database"}, "ground_state": {"method": "r²SCAN", "program": "dft", "energy_above_hull_meV_per_atom": 35, "magnetic_order": "none"}, "notes_on_the_results": {"notes": ["Every transition is moved up by 1.70 eV, which makes the least direct gap 4.20 eV, as in HSE06. That is also its band gap, to within 0.02 eV.", "The transition across r²SCAN's least direct gap, at a point near k = (0.29, 0.29, 0), is forbidden or nearly so: its Kane energy 2|p|²/m is under 0.01 eV. No transition at that point up to 3.0 eV higher has a mean Kane energy of 1 eV.", "Direct absorption that is under 1 per μm, but can still matter in a thick piece, begins at the least direct gap of 4.20 eV.", "Some polarisation reaches 1 per μm at 4.79 eV, and at 4.91 eV all of them do, a spread of 0.11 eV. By axis, it is first reached at 4.79 eV across c and 4.91 eV along c. In between, the strongest absorption falls back to 1.2 per μm, at 4.90 eV.", "Up to 11 eV, the mean ε₂, smoothed by 0.1 eV, has peaks of 2.6 at 5.7 eV, 4.7 at 8.1 eV and 7.6 at 9.2 eV.", "With an empty 5f shell, the real absorption can begin far under HSE06's gap. UO₃'s begins about 1 eV under it (Wei et al., Chem. Sci. 16, 6744, 2025), and uranyl salts absorb from 2.5 eV (Skrodzki et al., Sci. Rep. 8, 11629, 2018), though our HSE06 gives UO₂F₂ a gap of 5.0 eV. If p, d or f levels of uranium form a band edge, spin–orbit coupling mixes them, which can brighten a weak or forbidden transition, though not one that parity forbids, and can shrink the spread between polarisations. r²SCAN misplaces the f levels of uranium, so the transitions from or to them are unreliable.", "Spin–orbit coupling, which is left out, narrows the least direct gap by 0.38 eV, and may move the onsets by as much."]}, "run_times": {"this_property": ["HSE06 single point with band energies (11 atoms, 4×4×4 k-mesh, bands at 2 k-points): 35 s on 16 vCPUs (Intel Xeon).", "r²SCAN single point with independent-particle optics (11 atoms, 100 k-points, 95 bands, k·p interpolation between the k-points): 22 s on 4 vCPUs (AMD EPYC).", "r²SCAN single point with independent-particle optics (11 atoms, 100 k-points, 1 k-point for the optics, 41 empty bands): 8 s on 4 vCPUs (AMD EPYC).", "Together these used 11 vCPU-minutes."]}}